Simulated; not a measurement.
{"formula": "CsBiGeS4", "space_group": "P2_1/c", "property": "the gap and the moments in a hybrid functional", "method": {"name": "a hybrid functional, starting from the crystal as relaxed in r²SCAN+rVV10", "program": "dft", "settings": {"hybrid": "B3LYP"}, "run_in": "B3LYP", "as_run": ["The DFT code calculated the crystal as relaxed in r²SCAN+rVV10, with no atom moved, in B3LYP, which has 20% exact exchange at every range, with parameters fitted to molecules."], "in_general": "Bands and any moments are made self-consistent in the hybrid from the ground state's magnetic order, with atoms held and without spin–orbit coupling. The less a crystal screens, the more exact exchange it needs. In our tests against 125 nonmagnetic solids' measured gaps, HSE06 was mostly nearer where PBE0 gave under 5 eV, which averaged 0.5 too wide. PBE0 was nearer above. Beyond 6.5 eV both fell short. The DFT code gives the levels and the moments, and our own scripts find the band edges among them.", "caveats": ["Spin–orbit coupling, which is left out, may narrow this gap. In our tests on 266 insulators with bismuth, pooled over methods from PBE and r²SCAN to hybrids and G₀W₀, it took 0.45 eV off the gap in the median, and up to 1.7."]}, "notes": ["The DFT code calculated the crystal as relaxed in r²SCAN+rVV10, with no atom moved, in B3LYP, which has 20% exact exchange at every range, with parameters fitted to molecules."], "values": {"band_gap_by_B3LYP_in_eV": 2.98}, "structure": {"cell": {"a": 6.543, "b": 6.847, "c": 18.995, "beta": 111.41}, "sites": [["Cs", "4e", 0.2103, 0.2523, 0.4667], ["Bi", "4e", 0.3166, 0.7054, 0.2766], ["Ge", "4e", 0.1228, 0.2267, 0.6621], ["S", "4e", 0.1471, 0.1689, 0.7806], ["S", "4e", 0.2267, 0.7547, 0.4096], ["S", "4e", 0.3127, 0.5157, 0.1402], ["S", "4e", 0.3007, 0.008, 0.1496]], "relaxed_in": "r²SCAN+rVV10", "starting_structure": "a measured one from the Crystallography Open Database"}, "notes_on_the_results": {"notes": ["Band gap (B3LYP): 2.98 eV, indirect, from a point near k = (0.21, 0.17, 0.25) to the zone-boundary point k = (0.5, 0, −1). The least direct gap is 3.14 eV, at the zone-boundary point k = (0.5, 0, −1). Spin–orbit coupling, which is left out, may narrow this gap. In our tests on 266 insulators with bismuth, pooled over methods from PBE and r²SCAN to hybrids and G₀W₀, it took 0.45 eV off the gap in the median, and up to 1.7. r²SCAN+rVV10's own gap is 2.11 eV, and its least direct gap is 2.24 eV. Here k is in the reciprocal axes of the conventional cell."]}, "run_times": {"this_calculation": ["B3LYP single point with band energies (28 atoms, 12 k-points, bands at 7 k-points): 46 s on 32 vCPUs (AMD EPYC)."]}}